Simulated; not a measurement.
{"material": "amorphous La₂O₃", "defect": "interstitial Ag", "method": "These results are calculated by density functional theory, in the hybrid HSE06 unless a key names another functional. The film is modelled by 6 periodic cells, with no surface, which were chosen from 9 for a low energy and a wide gap. First the learned potential PET-MAD-S 1.6 quenched them from the melt at about 400 K/ps, with springs to keep hot anions from pairing. r²SCAN then aged each by keeping whichever of over 100 local disturbances lowered it, and r²SCAN+rVV10 relaxed it to zero stress. Plain r²SCAN then relaxed its atoms once more. Each site is a random hollow of a cell. The film only relaxes about the defect, and isn't melted or annealed with it, so an impurity that was there during growth may be bonded otherwise. The search can move the defect by a bond or more, and to another place at each charge. Our plane-wave PAW DFT code relaxed each charge at fixed volume and spin, first in r²SCAN (500 eV) from distorted starts and from the neighbouring charges' structures, and then in HSE06 (450 eV) from the best of those, at Γ. Spin–orbit coupling and zero-point motion are left out. Charged cells have Kumagai and Oba's correction, and vertical levels that of Gake et al., both in our own code, with the film's dielectric constants from perturbation theory in r²SCAN, at Γ in one to three of its cells.", "known_error": "In our tests, mostly on vacancies, H and main-group guests in oxides and nitrides, a site's thermodynamic level in HSE06 moved by 0.05 eV in VASP at the same structures (root mean square), by 0.2 in a cell four times as large, and by 0.2 with 60% more starts, which moved a mean of six sites by 0.1. Most hardly moved, and a few by 1 eV or more. Those starts moved HSE06's vertical levels by 0.4 eV, and formation energies in both HSE06 and r²SCAN by 0.2, apart from two sites in Si₃N₄. Where we compared them, HSE06's gaps of such cells lay from about 1.5 eV under measured ones (SiO₂ and AlN) to about 1 over (Nb₂O₅), so whether a level near an edge is in a real film's gap isn't settled.", "check_against_measurements": "In HSE06, eleven vertical levels in amorphous oxides were 0.9 eV from measured absorption, photoemission and detrapping energies (root mean square), which misses our bar of 0.6, though an absorption also has the attraction that these leave out. The error in a change was 1.2 eV, against 2.1 for predicting none. HSE06's thermodynamic levels in two silicate glasses failed against redox potentials in melts: under 80% of pairs were in order, and changes were worse than predicting none. A melt compensates each charge and these cells don't, and the errors follow the defect's charge, by about 1 eV for each unit.", "definitions": "A level is the Fermi level at which two relaxed charges are equal in energy, whatever barrier lies between them. A vertical level keeps the atoms of its first charge, and has no attraction between electron and hole. Each method's edges are its own highest filled and lowest empty levels of the same cell with nothing added. They can be tail states, and they and the film's own traps can lie on the miscoordinated atoms that a fast quench leaves. U is the level at which a charge gains an electron less that at which it loses one. It is given only at sites where every carrier is on or beside the defect, and the spin on the Ag changes in both steps with no bond between anions made or broken, so its mean needn't be the difference of the mean levels. A carrier counts as spread if under about half of it lies in a sphere of 15 atoms' volume. So small a cell can't hold a shallow, hydrogen-like state. A state with no unpaired electron is spin-restricted. Each method has its own state of each charge, which is the lowest that it found, except that one with a spread carrier has to be 0.7 eV lower to count, and one with a carrier trapped elsewhere 0.5 eV. Charges that weren't tried can be lower, as the film itself can trap further carriers. A bond is any contact within 0.45 Å of the covalent radii's sum that no third atom bridges at over 80°. Formation energies have the Fermi level at the method's own valence edge, and exchange atoms with fcc Ag. They leave out what the glass itself gained, where undoing the defect shows a gain. If the Ag held all the change, its formal valence would be the charge. An atom's spin or share is that in its Voronoi cell.", "charges_tried": ["+3", "+2", "+1", "0", "−1"], "site": "3 of 6", "place_angstrom": [4.56, 12.11, 7.5], "the_host_cells_atoms_by_number_of_bonds_in_r2scan": {"La": {"5": 4, "6": 26, "7": 11, "8": 1}, "O": {"3": 3, "4": 49, "5": 10, "6": 1}}, "structure_before_relaxing_made_from_the_r2scan_host": {"lattice_angstrom": [[12.016, 0.162, -0.108], [0.164, 12.496, -0.089], [-0.107, -0.09, 12.37]], "positions_angstrom": {"La1": [8.09, 1.04, 2.44], "La2": [10.42, 8.41, 5.29], "La3": [-0.1, 2.39, 2.33], "La4": [3.98, 11.62, 10.92], "La5": [6.99, 3.82, 8.95], "La6": [6.84, 1.63, 11.67], "La7": [10.46, 0.33, 5.22], "La8": [6.87, 6.96, 11.58], "La9": [8.24, 8.17, 2.29], "La10": [6.95, 2.65, 5.37], "La11": [9.88, 7.03, 9.17], "La12": [1.73, 8.96, 7.64], "La13": [0.61, 5.46, 6.5], "La14": [4.09, 5.59, 7.23], "La15": [5.44, 10.59, 2.0], "La16": [4.31, 4.54, 11.42], "La17": [10.5, 10.83, 1.85], "La18": [5.06, 8.24, 4.88], "La19": [2.74, 5.06, 3.24], "La20": [1.53, 2.1, 5.25], "La21": [10.28, 0.56, 11.14], "La22": [1.36, 2.12, 11.33], "La23": [0.82, 9.83, 11.17], "La24": [10.09, 4.97, 3.71], "La25": [1.81, 8.53, 3.94], "La26": [10.39, 3.1, 8.25], "La27": [7.29, 0.26, 8.06], "La28": [10.23, 10.38, 8.37], "La29": [7.69, 10.49, 11.68], "La30": [0.91, -0.04, 8.38], "La31": [6.61, 9.13, 8.41], "La32": [4.17, 1.62, 1.96], "La33": [3.94, 2.12, 8.11], "La34": [3.46, 7.8, 0.71], "La35": [1.84, 11.6, 1.88], "La36": [6.62, 4.45, 1.97], "La37": [7.77, 6.21, 6.21], "La38": [7.89, 10.69, 4.97], "La39": [4.38, 11.75, 5.57], "La40": [9.56, 4.2, 12.11], "La41": [11.58, 7.22, 1.03], "La42": [1.01, 6.06, 10.17], "O43": [9.82, 9.05, 0.65], "O44": [1.26, 7.61, 11.94], "O45": [11.86, 8.51, 9.18], "O46": [8.92, 2.59, 10.29], "O47": [5.72, 7.41, 7.06], "O48": [6.34, 10.86, 6.94], "O49": [0.58, 9.56, 2.28], "O50": [10.22, 6.06, 5.81], "O51": [6.15, 2.35, 3.12], "O52": [3.91, 8.79, 2.81], "O53": [0.32, 0.38, 3.64], "O54": [2.62, 3.73, 6.58], "O55": [11.26, 2.4, 12.38], "O56": [11.62, 11.53, 9.78], "O57": [3.37, 6.47, 4.98], "O58": [8.02, 0.51, 4.67], "O59": [4.53, 4.22, 9.1], "O60": [2.13, 6.62, 8.14], "O61": [2.72, 0.95, 9.76], "O62": [5.93, 1.59, 9.54], "O63": [8.09, 8.43, 10.17], "O64": [5.25, 2.86, 0.33], "O65": [6.81, 4.64, 11.18], "O66": [5.87, 10.48, 10.16], "O67": [5.72, 10.38, 4.26], "O68": [11.59, 5.16, 8.44], "O69": [8.32, 2.35, 7.31], "O70": [7.88, 10.73, 2.4], "O71": [11.08, 4.86, 1.6], "O72": [0.34, 4.13, 4.52], "O73": [11.8, 1.82, 9.55], "O74": [8.12, 6.11, 1.14], "O75": [1.67, 6.81, 2.33], "O76": [3.26, 9.58, 5.79], "O77": [7.74, 4.77, 4.2], "O78": [6.17, 4.46, 6.73], "O79": [0.59, 7.74, 5.82], "O80": [8.89, 12.37, 12.69], "O81": [10.71, 6.13, 11.22], "O82": [5.46, 1.21, 6.56], "O83": [3.86, 12.18, 3.16], "O84": [8.54, 5.4, 8.36], "O85": [1.99, 4.29, 11.29], "O86": [2.57, 0.61, 6.73], "O87": [9.27, 11.73, 6.82], "O88": [14.35, 10.63, 9.37], "O89": [2.57, 0.74, 0.43], "O90": [5.75, -0.14, 0.42], "O91": [3.02, 10.16, 12.54], "O92": [4.43, 5.47, 1.65], "O93": [7.6, 8.12, 4.58], "O94": [12.02, 11.83, 0.25], "O95": [8.65, 11.66, 9.81], "O96": [4.6, 6.82, 11.29], "O97": [10.21, 10.54, 4.2], "O98": [9.96, 2.22, 3.42], "O99": [6.44, 8.77, 0.72], "O100": [10.35, 7.37, 3.17], "O101": [0.09, 10.6, 7.09], "O102": [2.34, 2.74, 2.95], "O103": [8.15, 2.97, 0.99], "O104": [11.69, 1.76, 6.62], "O105": [8.92, 8.48, 7.31], "Ag106": [4.56, 12.11, 7.5]}}, "gap_in_hse06_ev": 4.67, "gap_in_r2scan_ev": 3.67, "levels": [{"charges": "+3/+2", "above_valence_edge_in_hse06_ev": 1.02, "below_conduction_edge_in_hse06_ev": 3.65, "above_valence_edge_in_r2scan_ev": 0.38}, {"charges": "+2/+1", "above_valence_edge_in_hse06_ev": 0.97, "below_conduction_edge_in_hse06_ev": 3.7, "above_valence_edge_in_r2scan_ev": 0.39}, {"charges": "+1/0", "above_valence_edge_in_hse06_ev": 3.58, "below_conduction_edge_in_hse06_ev": 1.09, "above_valence_edge_in_r2scan_ev": 2.85}, {"charges": "0/−1", "above_valence_edge_in_hse06_ev": 2.87, "below_conduction_edge_in_hse06_ev": 1.8, "above_valence_edge_in_r2scan_ev": 2.12}, {"charges": "+3/+1", "above_valence_edge_in_hse06_ev": 0.99, "below_conduction_edge_in_hse06_ev": 3.67, "above_valence_edge_in_r2scan_ev": 0.38}, {"charges": "+1/−1", "above_valence_edge_in_hse06_ev": 3.23, "below_conduction_edge_in_hse06_ev": 1.44, "above_valence_edge_in_r2scan_ev": 2.49}], "vertical_levels": [{"from_charge": "+3", "to_charge": "+2", "above_valence_edge_in_hse06_ev": 2.43, "below_conduction_edge_in_hse06_ev": 2.24}, {"from_charge": "+2", "to_charge": "+3", "above_valence_edge_in_hse06_ev": -0.23, "below_conduction_edge_in_hse06_ev": 4.89, "notes_on_hse06": ["Here it lies within the valence band."]}, {"from_charge": "+2", "to_charge": "+1", "above_valence_edge_in_hse06_ev": 2.54, "below_conduction_edge_in_hse06_ev": 2.13}, {"from_charge": "+1", "to_charge": "+2", "above_valence_edge_in_hse06_ev": -0.1, "below_conduction_edge_in_hse06_ev": 4.77, "notes_on_hse06": ["Here it lies within the valence band."]}, {"from_charge": "0", "to_charge": "+1", "above_valence_edge_in_hse06_ev": 1.92, "below_conduction_edge_in_hse06_ev": 2.75}, {"from_charge": "0", "to_charge": "−1", "above_valence_edge_in_hse06_ev": 4.04, "below_conduction_edge_in_hse06_ev": 0.63}, {"from_charge": "−1", "to_charge": "0", "above_valence_edge_in_hse06_ev": 1.61, "below_conduction_edge_in_hse06_ev": 3.06}], "u_by_charge_in_hse06_ev": {"+2": -0.05, "+1": 2.61, "0": -0.71}, "states_in_hse06": [{"charge": "+3", "unpaired_electrons": 0, "carriers": "on or beside the defect", "lowest_of_the_charges_tried_at_fermi_levels": "below 0.99 eV", "formation_energy_in_r2scan_ev": -1.08, "correction_included_in_hse06_ev": 1.12, "bonds_of_the_added_Ag": "O at 1.96, O at 2.00, O at 2.04, O at 2.06 Å", "other_minima": [{"uncorrected_energy_over_this_in_hse06_ev": 0.59, "unpaired_electrons": 2, "carriers": "some trapped elsewhere in the film"}], "unpaired_electrons_tried_in_either_method": [0, 2], "starts": {"HSE06": 3, "r²SCAN": 20}, "largest_force_ev_per_angstrom": 0.039, "relaxed_positions_of_atoms_that_moved_over_0.15_angstrom": {"La1": [8.29, 1.09, 2.45], "La4": [4.09, 11.92, 11.02], "La7": [10.58, 0.0, 5.35], "La12": [1.49, 8.9, 7.59], "La13": [0.48, 5.49, 6.6], "La16": [4.35, 4.39, 11.45], "La17": [10.68, 10.85, 1.91], "La18": [5.04, 8.46, 4.98], "La19": [2.66, 5.0, 3.37], "La20": [1.39, 2.26, 5.37], "La25": [1.8, 8.41, 3.85], "La26": [10.4, 2.93, 8.3], "La27": [7.18, 0.17, 8.12], "La29": [7.94, 10.43, 11.84], "La31": [6.9, 8.77, 8.37], "La32": [4.13, 1.91, 1.98], "La34": [3.38, 7.95, 0.69], "La36": [6.71, 4.4, 2.08], "La37": [7.64, 6.15, 6.13], "La39": [4.32, 12.06, 5.26], "O48": [6.03, 10.57, 6.92], "O49": [0.7, 9.49, 2.22], "O50": [10.08, 6.03, 5.91], "O51": [6.27, 2.21, 3.08], "O53": [-0.03, 0.08, 3.35], "O56": [11.78, 11.5, 9.69], "O57": [3.39, 6.62, 4.94], "O58": [8.28, 0.52, 4.67], "O63": [8.17, 8.55, 10.27], "O64": [5.03, 2.37, -0.1], "O65": [6.75, 4.51, 11.25], "O66": [5.55, 10.68, 9.5], "O67": [5.68, 10.55, 4.19], "O68": [11.4, 5.12, 8.51], "O72": [0.35, 4.28, 4.61], "O76": [3.35, 9.92, 6.24], "O80": [9.16, 12.3, 12.81], "O83": [3.9, 12.3, 2.96], "O84": [7.85, 6.07, 8.62], "O86": [2.6, 0.76, 6.66], "O87": [9.07, 11.6, 6.85], "O88": [14.66, 10.62, 9.02], "O90": [6.01, -0.46, 0.05], "O91": [3.05, 10.22, 12.39], "O92": [4.36, 4.47, 1.93], "O94": [12.14, 11.65, 0.1], "O96": [4.67, 6.65, 11.75], "O97": [10.12, 10.4, 4.2], "O98": [9.99, 2.52, 3.37], "O99": [6.6, 8.85, 0.64], "O101": [-0.06, 10.72, 6.97], "O102": [2.19, 2.64, 3.13], "Ag106": [4.34, 10.43, 7.98]}}, {"charge": "+2", "unpaired_electrons": 1, "carriers": "on or beside the defect", "formation_energy_in_r2scan_ev": -0.71, "correction_included_in_hse06_ev": 0.63, "bonds_of_the_added_Ag": "O at 2.13, O at 2.17, O at 2.17, O at 2.31 Å", "atoms_with_most_spin": [{"atom": "Ag106", "spin": 0.33}, {"atom": "O66", "spin": 0.28, "from_the_added_atom_angstrom": 2.1, "bonds": "Ag at 2.13, La at 2.41, La at 2.49, La at 3.02, La at 3.11 Å"}, {"atom": "O48", "spin": 0.18, "from_the_added_atom_angstrom": 2.2, "bonds": "Ag at 2.17, La at 2.42, La at 2.58, La at 2.62, La at 2.77, La at 3.12 Å"}, {"atom": "O88", "spin": 0.11, "from_the_added_atom_angstrom": 2.2, "bonds": "Ag at 2.17, La at 2.48, La at 2.51, La at 2.62, La at 2.73 Å"}], "other_minima": [{"uncorrected_energy_over_this_in_hse06_ev": 0.07, "unpaired_electrons": 1}], "unpaired_electrons_tried_in_either_method": [1], "starts": {"HSE06": 2, "r²SCAN": 20}, "largest_force_ev_per_angstrom": 0.011, "relaxed_positions_of_atoms_that_moved_over_0.15_angstrom": {"La1": [8.27, 1.08, 2.45], "La4": [4.09, 11.83, 10.98], "La7": [10.56, 0.0, 5.35], "La12": [1.52, 8.91, 7.57], "La13": [0.48, 5.49, 6.59], "La17": [10.66, 10.85, 1.9], "La18": [5.04, 8.42, 4.97], "La19": [2.62, 5.01, 3.38], "La20": [1.39, 2.24, 5.37], "La26": [10.39, 2.94, 8.29], "La27": [7.15, 0.13, 8.12], "La29": [7.88, 10.44, 11.8], "La31": [6.87, 8.85, 8.35], "La32": [4.12, 1.9, 2.0], "La34": [3.35, 7.94, 0.7], "La39": [4.31, 11.98, 5.3], "O48": [6.13, 10.63, 6.89], "O50": [10.09, 6.03, 5.89], "O51": [6.26, 2.2, 3.09], "O53": [-0.04, 0.1, 3.35], "O58": [8.26, 0.51, 4.67], "O64": [5.12, 2.48, 0.02], "O66": [5.67, 10.63, 9.61], "O67": [5.67, 10.52, 4.18], "O68": [11.42, 5.12, 8.5], "O72": [0.33, 4.25, 4.61], "O76": [3.28, 9.8, 6.02], "O80": [9.12, 12.3, 12.79], "O83": [3.88, 12.29, 2.99], "O84": [7.95, 5.94, 8.56], "O87": [9.09, 11.62, 6.85], "O88": [14.51, 10.62, 9.13], "O90": [5.97, -0.43, 0.08], "O92": [4.34, 4.5, 1.97], "O94": [12.13, 11.68, 0.11], "O96": [4.65, 6.65, 11.74], "O97": [10.12, 10.4, 4.2], "O98": [9.97, 2.51, 3.37], "O99": [6.58, 8.86, 0.62], "O101": [-0.05, 10.72, 6.98], "O102": [2.17, 2.64, 3.13], "Ag106": [4.28, 10.44, 8.01]}}, {"charge": "+1", "unpaired_electrons": 0, "carriers": "on or beside the defect", "lowest_of_the_charges_tried_at_fermi_levels": "above 0.99 eV and below 3.23 eV", "formation_energy_in_r2scan_ev": -0.32, "correction_included_in_hse06_ev": 0.26, "bonds_of_the_added_Ag": "O at 2.12, O at 2.19, O at 2.45, La at 3.10 Å", "unpaired_electrons_tried_in_either_method": [0, 2], "starts": {"HSE06": 3, "r²SCAN": 19}, "largest_force_ev_per_angstrom": 0.035, "relaxed_positions_of_atoms_that_moved_over_0.15_angstrom": {"La1": [8.25, 1.08, 2.46], "La4": [4.11, 11.87, 11.07], "La7": [10.57, 0.02, 5.36], "La12": [1.61, 8.97, 7.53], "La19": [2.61, 5.02, 3.35], "La20": [1.39, 2.24, 5.37], "La31": [6.8, 9.01, 8.39], "La32": [4.14, 1.89, 2.02], "La34": [3.33, 7.97, 0.7], "La36": [6.7, 4.41, 2.13], "La39": [4.27, 11.88, 5.38], "O48": [6.05, 10.77, 6.99], "O51": [6.28, 2.22, 3.11], "O53": [-0.04, 0.16, 3.4], "O58": [8.27, 0.53, 4.69], "O64": [5.09, 2.5, 0.02], "O69": [8.25, 2.26, 7.43], "O76": [3.14, 9.64, 5.69], "O87": [9.1, 11.53, 6.82], "O88": [14.43, 10.68, 9.17], "O90": [5.9, -0.32, 0.26], "O92": [4.36, 4.49, 1.98], "O94": [12.09, 11.74, 0.12], "O96": [4.59, 6.67, 11.74], "O98": [9.95, 2.54, 3.34], "O99": [6.56, 8.88, 0.68], "O101": [-0.03, 10.76, 6.98], "O102": [2.18, 2.64, 3.12], "Ag106": [4.25, 10.68, 8.24]}}, {"charge": "0", "unpaired_electrons": 1, "carriers": "on or beside the defect", "formation_energy_in_r2scan_ev": 2.54, "bonds_of_the_added_Ag": "O at 2.31, O at 2.37, La at 3.06, La at 3.17 Å", "atoms_with_most_spin": [{"atom": "Ag106", "spin": 0.47}], "other_minima": [{"uncorrected_energy_over_this_in_hse06_ev": 0.07, "unpaired_electrons": 1}], "unpaired_electrons_tried_in_either_method": [1], "starts": {"HSE06": 2, "r²SCAN": 19}, "largest_force_ev_per_angstrom": 0.02, "relaxed_positions_of_atoms_that_moved_over_0.15_angstrom": {"La1": [8.24, 1.18, 2.49], "La4": [3.98, 11.64, 11.08], "La5": [6.98, 4.03, 8.96], "La7": [10.59, 0.45, 5.26], "La12": [1.58, 8.88, 7.62], "La20": [1.62, 2.24, 5.25], "La26": [10.42, 2.84, 8.21], "La27": [7.52, 0.5, 8.09], "La28": [10.15, 10.57, 8.29], "La31": [6.9, 9.01, 8.38], "La39": [4.1, 11.84, 5.39], "O43": [9.88, 9.01, 0.79], "O48": [7.76, 10.81, 7.26], "O49": [0.57, 9.64, 2.45], "O58": [8.21, 0.6, 4.84], "O62": [6.02, 1.73, 9.48], "O63": [8.29, 8.68, 10.23], "O66": [5.8, 10.37, 10.08], "O67": [5.68, 10.5, 4.42], "O68": [11.4, 5.12, 8.49], "O69": [8.23, 2.75, 7.31], "O72": [0.44, 4.25, 4.46], "O76": [3.08, 9.64, 5.62], "O80": [8.98, 12.38, 12.88], "O84": [7.82, 6.18, 8.7], "O87": [10.06, 12.82, 7.49], "O95": [8.52, 12.01, 10.05], "O97": [10.17, 10.64, 4.35], "O104": [11.8, 2.1, 6.46], "O105": [9.21, 8.43, 7.3], "Ag106": [4.27, 10.56, 8.28]}}, {"charge": "−1", "unpaired_electrons": 0, "carriers": "on or beside the defect", "lowest_of_the_charges_tried_at_fermi_levels": "above 3.23 eV", "formation_energy_in_r2scan_ev": 4.65, "correction_included_in_hse06_ev": -0.13, "bonds_of_the_added_Ag": "La at 2.94, La at 3.02, La at 3.06, La at 3.42 Å", "other_minima": [{"uncorrected_energy_over_this_in_hse06_ev": 0.16, "unpaired_electrons": 0}], "unpaired_electrons_tried_in_either_method": [0], "starts": {"HSE06": 2, "r²SCAN": 15}, "largest_force_ev_per_angstrom": 0.034, "relaxed_positions_of_atoms_that_moved_over_0.15_angstrom": {"La1": [8.28, 1.23, 2.46], "La3": [0.18, 2.43, 2.23], "La4": [4.16, 11.16, 10.77], "La5": [6.99, 4.07, 8.99], "La6": [6.85, 1.52, 11.53], "La7": [10.6, 0.52, 5.25], "La8": [6.79, 7.01, 11.38], "La10": [6.84, 2.76, 5.35], "La13": [0.5, 5.4, 6.59], "La18": [4.99, 8.46, 4.95], "La19": [2.81, 5.18, 3.36], "La20": [1.58, 2.32, 5.31], "La23": [0.67, 9.73, 11.19], "La26": [10.42, 2.84, 8.22], "La27": [7.56, 0.52, 8.03], "La28": [10.15, 10.49, 8.27], "La30": [0.96, -0.23, 8.5], "La31": [6.96, 8.95, 8.38], "La36": [6.64, 4.47, 1.83], "La37": [7.72, 6.3, 6.06], "La38": [7.87, 10.83, 4.86], "La39": [3.99, 11.99, 5.21], "O46": [8.95, 2.76, 10.26], "O47": [5.73, 7.49, 6.92], "O48": [7.9, 10.79, 7.25], "O49": [0.52, 9.61, 2.42], "O53": [0.52, 0.48, 3.72], "O56": [11.47, 11.43, 9.85], "O57": [3.44, 6.63, 5.04], "O58": [8.23, 0.65, 4.85], "O61": [2.86, 0.74, 9.88], "O62": [6.06, 1.77, 9.38], "O63": [8.74, 9.03, 9.99], "O64": [5.11, 2.67, 0.13], "O65": [6.66, 4.68, 11.27], "O66": [5.97, 9.71, 10.34], "O67": [5.65, 10.65, 4.38], "O68": [11.39, 5.12, 8.5], "O69": [8.22, 2.78, 7.31], "O72": [0.53, 4.38, 4.43], "O73": [11.94, 1.68, 9.55], "O74": [8.09, 6.13, 0.98], "O76": [3.01, 9.8, 5.52], "O78": [6.16, 4.6, 6.65], "O80": [9.02, 12.36, 12.9], "O82": [5.34, 1.22, 6.36], "O83": [3.9, 12.18, 2.84], "O84": [7.67, 6.38, 9.01], "O86": [2.41, 0.69, 6.81], "O87": [10.1, 12.86, 7.49], "O88": [14.2, 10.51, 9.44], "O89": [2.02, 1.23, 0.97], "O90": [5.78, -0.41, 0.1], "O95": [8.32, 12.2, 10.12], "O97": [10.17, 10.66, 4.37], "O98": [10.14, 2.28, 3.3], "O102": [2.62, 2.88, 3.23], "O104": [11.59, 2.41, 6.27], "O105": [9.19, 8.28, 7.19], "Ag106": [4.53, 10.71, 7.81]}}]}